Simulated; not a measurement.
{"formula": "Se2Br2", "space_group": "P2_1/c", "property": "electric field gradients and quadrupole couplings", "method": {"name": "r²SCAN+rVV10", "program": "dft", "known_error": "In our tests on 74 crystals, 83 quadrupole couplings of various elements lay typically 10% from the measured ones, and within 25% four times in five, though small ones can be far off."}, "notes": ["The gradients are for atoms at rest. Vzz is the tensor's principal value of largest size. A coupling is the size of eQVzz/h, for the isotope's tabulated quadrupole moment Q (Stone, IAEA, INDC(NDS)-0833, 2021). A site's number counts its element's sites in the structure's order.", "The remaining notes are on the crystal's structure and ground state.", "A real form can lie above another if it is made at high pressure or temperature. DFT can also misrank two forms, as r²SCAN puts rutile above anatase, and hcp Co above bcc."], "caution": "The crystal's structure or ground state is in some doubt; see the notes after the results.", "structure": {"cell": {"a": 7.347, "b": 14.042, "c": 4.911, "beta": 95.43}, "sites": [["Se", "4e", 0.1063, 0.139, 0.4203], ["Se", "4e", 0.2938, 0.0441, 0.681], ["Br", "4e", 0.1678, 0.645, 0.8456], ["Br", "4e", 0.454, 0.1492, 0.0146]], "relaxed_in": "r²SCAN+rVV10", "starting_structure": "a measured one from the Crystallography Open Database"}, "values": {"sites": {"Se1": {"Vzz_1e21_V_per_m2": -65.7, "asymmetry": 0.58}, "Se2": {"Vzz_1e21_V_per_m2": -69.6, "asymmetry": 0.53}, "Br1": {"Vzz_1e21_V_per_m2": 65.6, "asymmetry": 0.12, "Vzz_axis": "towards a neighbouring Se", "isotope": "79Br", "quadrupole_coupling_size_MHz": 490, "highest_NQR_line_MHz": 246}, "Br2": {"Vzz_1e21_V_per_m2": 60.6, "asymmetry": 0.09, "Vzz_axis": "towards a neighbouring Se", "isotope": "79Br", "quadrupole_coupling_size_MHz": 452, "highest_NQR_line_MHz": 226}}}, "ground_state": {"method": "r²SCAN+rVV10", "program": "dft", "energy_above_hull_meV_per_atom": 10, "magnetic_order": "none"}, "notes_on_the_results": {"notes": ["By Löwdin's projections, Br1's p orbital along the axis of Vzz holds 1.31 electrons, and the two across it 1.93 each on average; Br2's p orbital along the axis of Vzz holds 1.35 electrons, and the two across it 1.92 each on average. These counts move charge from anions to cations, so they compare only between sites with like neighbours, and to about 0.03 electron. In our tests such counts followed large changes of a gradient, but not always those of about 10%.", "The remaining notes are on the crystal's structure and ground state.", "Another structure of this formula, a measured one (COD 7222752) in space group Aea2, lies 9 meV per atom below the crystal.", "In our tests on crystals of molecules, so narrow a gap in r²SCAN+rVV10 was typically 25 to 40% narrower than HSE06's, which may itself be too narrow."]}, "run_times": {"this_property": ["r²SCAN+rVV10 single point with electric field gradients (16 atoms, 80 k-points): 18 s on 16 vCPUs (Intel Xeon).", "r²SCAN+rVV10 single point (16 atoms, 80 k-points): 12 s on 16 vCPUs (AMD EPYC).", "Together these used 8.0 vCPU-minutes."]}}